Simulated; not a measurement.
{"formula": "Zr6MoRh", "space_group": "I4/mmm", "property": "orbital make-up of the electronic states", "method": {"name": "r²SCAN, with Löwdin's projections of the states", "program": "our DFT code", "known_error": "In our tests on 61 crystals, our DFT code and VASP agreed within 0.05 eV on a centre and 1 point on a share nine times in ten, but another choice of orbitals often changes a share by 10 to 60% of itself, and typically moves a centre by 0.1 eV, or by 0.3 for an early metal's d and 0.7 for a metal's p."}, "notes": ["Our DFT code projects the states on free atoms' orbitals, made orthogonal by Löwdin's method, and our own script averages over energy, so counts and shares are approximate.", "A shell's centre is the mean energy of the middle 80% of its filled states, over all its element's atoms, and its marks are the means around their 10% and 90% points. Its count includes its share of the bonds, so a formally empty shell has one too.", "Energies are from the Fermi level, and states are counted down to −12 eV, or −17 for Zr 4d and Mo 4d. A shell may have gaps between its marks, so its centre is a mean and needn't be a level. Weight in a distant band can pull a mark far out, and the centre too.", "Densities of states are of both spins, and are converged to about 5%, except beside narrow peaks and in dips. Those at the Fermi level are averaged over about 0.1 eV, so beside a steep edge they take in its tail.", "The rest of the states lies in shells that aren't named, such as most elements' outer s, or in no orbital, as between the atoms. Most metals' empty p shells aren't projected on, so their neighbours' counts and shares take in part of that weight."], "values": {"filled_shells": {"Zr 4d": {"electrons_per_atom": 3.1, "centre_eV": -1.52, "lower_mark_eV": -3.4, "upper_mark_eV": -0.3}, "Mo 4d": {"electrons_per_atom": 5.5, "centre_eV": -1.54, "lower_mark_eV": -3.4, "upper_mark_eV": -0.4}, "Rh 4d": {"electrons_per_atom": 8.2, "centre_eV": -3.1, "lower_mark_eV": -3.8, "upper_mark_eV": -1.5}}, "states_at_the_fermi_level_per_eV_per_atom": 1.03, "mean_states_per_eV_per_atom_in_ranges_from_the_fermi_level": {"−1.5 to 0 eV": 1.24, "−0.3 to 0 eV": 1.11, "0 to 0.3 eV": 0.93, "0 to 1.5 eV": 0.88}, "shares_at_the_fermi_level_percent": {"Zr 4d": 68, "Mo 4d": 12, "Rh 4d": 6, "the rest": 15}, "states_at_the_fermi_level_per_eV_per_atom_of_its_element": {"Zr 4d": 0.93, "Mo 4d": 0.95, "Rh 4d": 0.51}}, "structure": {"cell": {"a": 4.69, "c": 14.921}, "sites": [["Zr", "4e", 0, 0, 0.2434], ["Zr", "8g", 0, 0.5, 0.1084], ["Mo", "2a", 0, 0, 0], ["Rh", "2b", 0, 0, 0.5]], "relaxed_in": "r²SCAN", "starting_structure": "a calculated one from the Alexandria database"}, "ground_state": {"method": "r²SCAN", "program": "our DFT code", "energy_above_hull_meV_per_atom": 48, "magnetic_order": "none"}, "notes_on_the_results": {"notes": ["Within 1.5 eV of the Fermi level the density of states, per eV and atom and averaged over about 0.1 eV, is highest (1.61) at −0.50 eV. It stays above half of that from −1.53 to +0.72 eV, which reaches beyond those 1.5 eV. Within 1.5 eV of the Fermi level it is lowest (0.58) at +1.10 eV."]}, "run_times": {"this_property": ["Our DFT code, r²SCAN single point with density of states (8 atoms, 8×8×8 k-mesh, 15×15×15 k-mesh for the density of states): 22 s on 16 vCPUs (AMD EPYC)."]}}